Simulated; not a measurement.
{"formula": "ZnPdF6", "space_group": "R-3", "property": "effective masses", "method": {"name": "r²SCAN without spin–orbit coupling or phonons, as the bare bands' conductivity masses, averaged over each edge's carriers at 300 K", "program": "The DFT code and BoltzTraP2 26.3.1"}, "notes": ["A carrier's mass is the harmonic mean over directions.", "The distance to the next band is the least at one k-point, among the states within 0.1 eV of the edge.", "Coordinates of k are in the reciprocal axes of the conventional cell.", "The remaining notes are on the crystal's structure and ground state.", "In our tests on compounds of Rh, Ir, Pd, Pt or Au with oxygen or a halogen, the gap in r²SCAN was typically 30 to 50% narrower than HSE06's, which may itself be too wide."], "caution": "Some of these results are doubtful; see the notes after them.", "values": {"electron_mass_mₑ": 3.5, "electron_masses_by_direction_mₑ": {"in the ab plane": 4.8, "along c": 2.3}, "electron_density_of_states_mass_mₑ": 9.1, "effective_density_of_conduction_states_at_300_K_per_cm3": 6.9e+20, "conduction_bottom_at": "zone-boundary point k = (0, 0.5, 1)", "distance_to_the_next_conduction_band_eV": 0.3, "hole_mass_mₑ": 3.6, "hole_masses_by_direction_mₑ": {"in the ab plane": 4.2, "along c": 2.8}, "hole_density_of_states_mass_mₑ": 7.6, "effective_density_of_valence_states_at_300_K_per_cm3": 5.3e+20, "valence_top_at": "zone-boundary point k = (0, 0.5, 1)", "distance_to_the_next_valence_band_eV": 0.2}, "structure": {"cell": {"a": 4.953, "c": 13.65}, "sites": [["Zn", "3a", 0, 0, 0], ["Pd", "3b", 0, 0, 0.5], ["F", "18f", 0.0102, 0.3594, 0.2485]], "relaxed_in": "r²SCAN", "starting_structure": "a measured one from the Crystallography Open Database"}, "ground_state": {"method": "r²SCAN", "program": "dft", "energy_above_hull_meV_per_atom": 0, "magnetic_order": "none"}, "notes_on_the_results": {"notes": ["The gap of these bands, 2.16 eV, is well under HSE06's with spin–orbit coupling, 3.86, so their edges may be other states than the real ones, or have other shapes."], "on_the_method": {"known_error": "We have no test on bands as narrow as its electrons' and holes', whose masses depend strongly on the functional, and whose real carriers often hop as small polarons."}}, "run_times": {"this_property": ["r²SCAN single point with band energies, 3 runs (8 atoms, 100 k-points): from 3 s (bands at 51 k-points) to 12 s (bands at 278 k-points) on 4 vCPUs (AMD EPYC), summing to 22 s.", "r²SCAN single point with band energies, 2 runs (8 atoms, 100 k-points, bands at 320 k-points): 3 to 7 s each on 16 vCPUs (AMD EPYC).", "BoltzTraP2, band interpolation and Boltzmann transport (8 atoms, 5 bands, 419 irreducible k-points): 9 s on 4 vCPUs (Intel Xeon).", "Together these used 4.7 vCPU-minutes."]}}